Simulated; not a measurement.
{"formula": "ScTa4C4", "space_group": "I4/m", "property": "Bader charges", "method": {"name": "r²SCAN, with Bader's analysis of the density", "program": "our DFT code", "known_error": "In our tests on over 100 crystals, our DFT code's and VASP's mean charges of an element differed by 0.01 e in the median, and by about 0.3 e at most, in perchlorates, where our DFT code's match a calculation with all the electrons."}, "notes": ["A Bader charge is not an oxidation state: in a salt it's usually smaller, and in an alloy it also counts how the atoms share the space.", "Our own script averages the atoms' charges, and gives any maximum of the density on a bond between two like atoms of a non-metal or metalloid to those atoms.", "Electrons between the atoms, as in an electride, count as an atom's unless the density has a maximum there.", "The values leave out spin–orbit coupling."], "structure": {"cell": {"a": 7.144, "c": 4.418}, "sites": [["Sc", "2a", 0, 0, 0], ["Ta", "8h", 0.1822, 0.3841, 0], ["C", "8h", 0.0998, 0.6968, 0]], "relaxed_in": "r²SCAN", "starting_structure": "a calculated one from the Alexandria database"}, "values": {"mean_charges_e": {"Sc": 1.57, "Ta": 1.64, "C": -2.03}, "mean_basin_volumes_Å3": {"Sc": 10.1, "Ta": 13.4, "C": 12.3}}, "ground_state": {"method": "r²SCAN", "program": "our DFT code", "energy_above_hull_meV_per_atom": 0, "magnetic_order": "none"}, "run_times": {"this_property": ["Our DFT code, r²SCAN single point with Bader charges (9 atoms, 768 k-points): 22 s on 4 vCPUs (AMD EPYC)."]}}